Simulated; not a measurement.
{"formula": "CoPaON", "space_group": "P4/mmm", "property": "orbital make-up of the electronic states", "method": {"name": "r²SCAN, with Löwdin's projections of the states", "program": "our DFT code", "known_error": "In our tests on 61 crystals, our DFT code and VASP agreed within 0.05 eV on a centre and 1 point on a share nine times in ten, but another choice of orbitals often changes a share by 10 to 60% of itself, and typically moves a centre by 0.1 eV, or by 0.3 for an early metal's d and 0.7 for a metal's p."}, "notes": ["Our DFT code projects the states on free atoms' orbitals, made orthogonal by Löwdin's method, and our own script averages over energy, so counts and shares are approximate.", "A shell's centre is the mean energy of the middle 80% of its filled states, over all its element's atoms, and its marks are the means around their 10% and 90% points. Its count includes its share of the bonds, so a formally empty shell has one too.", "What a shell has below the lowest energy that is counted, as in the 2s bands of N, O and F, is left out, so its count can be short.", "Energies are from the Fermi level, and states are counted down to −12 eV. A shell may have gaps between its marks, so its centre is a mean and needn't be a level. Weight in a distant band can pull a mark far out, and the centre too.", "In reality the 5f states of Pa are much changed by spin–orbit coupling and by correlation, which are left out, so their figures are only a rough guide.", "Densities of states are of both spins, and are converged to about 5%, except beside narrow peaks and in dips. Those at the Fermi level are averaged over about 0.1 eV, so beside a steep edge they take in its tail.", "The rest of the states lies in shells that aren't named, such as most elements' outer s, or in no orbital, as between the atoms. Most metals' empty p shells aren't projected on, so their neighbours' counts and shares take in part of that weight.", "The d shell of Pa is wide enough to take in part of the neighbours' states, so its weight in the filled states and at the Fermi level can be too high.", "The remaining notes are on the crystal's structure and ground state.", "Few compounds of Pa have been made, so a missing competing phase is likelier than usual.", "DFT can miss strong correlation in the 5f bands of protactinium, so the real states at the Fermi level may be quite different.", "r²SCAN can give a metal moments that are too large, or that the real one lacks, and can choose the wrong order."], "structure": {"cell": {"a": 3.401, "c": 4.416}, "sites": [["Co", "1a", 0, 0, 0], ["Pa", "1d", 0.5, 0.5, 0.5], ["O", "1c", 0.5, 0.5, 0], ["N", "1b", 0, 0, 0.5]], "relaxed_in": "r²SCAN", "starting_structure": "a calculated one from the Open Quantum Materials Database"}, "values": {"filled_shells": {"Co 3d": {"electrons_per_atom": 7.7, "centre_eV": -2.89, "lower_mark_eV": -5.0, "upper_mark_eV": -1.7}, "Pa 6d": {"electrons_per_atom": 2.1, "centre_eV": -5.08, "lower_mark_eV": -8.1, "upper_mark_eV": -0.8}, "Pa 5f": {"electrons_per_atom": 1.6, "centre_eV": -3.19, "lower_mark_eV": -6.7, "upper_mark_eV": -0.1}, "O 2p": {"electrons_per_atom": 4.7, "centre_eV": -6.75, "lower_mark_eV": -8.1, "upper_mark_eV": -4.5}, "N 2p": {"electrons_per_atom": 3.9, "centre_eV": -5.02, "lower_mark_eV": -6.5, "upper_mark_eV": -2.9}}, "states_at_the_fermi_level_per_eV_per_atom": 0.55, "mean_states_per_eV_per_atom_in_ranges_from_the_fermi_level": {"−1.5 to 0 eV": 0.17, "−0.3 to 0 eV": 0.36, "0 to 0.3 eV": 1.09, "0 to 1.5 eV": 1.71}, "shares_at_the_fermi_level_percent": {"Pa 5f": 73, "Pa 6d": 11, "Co 3d": 7, "O 2p": 1, "N 2p": 1, "the rest": 7}, "states_at_the_fermi_level_per_eV_per_atom_of_its_element": {"Co 3d": 0.16, "Pa 6d": 0.25, "Pa 5f": 1.6, "O 2p": 0.022, "N 2p": 0.013}}, "ground_state": {"method": "r²SCAN", "program": "our DFT code", "energy_above_hull_meV_per_atom": 692, "magnetic_order": "antiferromagnetic"}, "notes_on_the_results": {"notes": ["Within 1.5 eV of the Fermi level the density of states, per eV and atom and averaged over about 0.1 eV, is highest (2.33) at +0.75 eV. Within 1.5 eV of the Fermi level it is lowest (0.071) at −1.30 eV."]}, "run_times": {"this_property": ["Our DFT code, r²SCAN single point with density of states (8 atoms, 400 k-points, 2,850-point k-mesh for the density of states, spin-polarised): 24 s on 16 vCPUs (Intel Xeon)."]}}